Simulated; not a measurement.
{"series": "Co(tmeda)Cl* → CoCl* + tmeda* (tmeda is tetramethylethylenediamine, C6H16N2), on the clean faces of conductors", "what_changes": "the face", "about": "These values are gathered from the members' own records, and the series may have further members that aren't given here. A pair of members is compared in the methods that have both. The methods disagree on it if two put it in opposite orders, each by more than any stated margin, and it's otherwise too close to tell if one is within that margin. Signs are counted likewise. A percentage is null where the mean size is within the margin. Agreement between methods doesn't show that they're right.", "quantities": [{"quantity": "the reaction's energy, in eV", "methods_and_checks": ["Plane-wave PAW DFT. rev-vdW-DF2 made the structures and vibrations, from starts that learned potentials proposed, and r²SCAN+rVV10, optB88-vdW and RPBE are single points on those structures. optB88-vdW is close kin to rev-vdW-DF2, so their agreement shows little, and RPBE has no dispersion, so it binds large fragments too weakly. A star marks what is adsorbed. Each fragment is alone in its cell on a clean face, where a film that grows is crowded and rough. Energies are electronic, with no zero-point energy unless they say so. Against 9 binding energies of H, O and small molecules on Ru, Rh and Ir, derived from measurements, the mean absolute error was 0.33 eV (29% of the mean size) in rev-vdW-DF2, 0.49 (43%) in r²SCAN+rVV10, 0.33 (29%) in optB88-vdW and 0.29 (25%) in RPBE. In rev-vdW-DF2, all of them were too strong. RPBE's error is mostly that of NH₃ and two alkanes, which it binds too weakly or not at all. In rev-vdW-DF2, 7 differences between them of over 0.2 eV (0.61 on average) were 25% off, and 100% had the right sign. So rev-vdW-DF2 missed our pass mark (0.2 eV and 25%, with differences under 50% off and 85% right in sign). Trends between faces are barely tested. No measured case had a halogen, a precursor or a large ligand, or was on Mo or a compound. In all 26 whole reactions that were checked against tabulated enthalpies (of metal halides, carbonyls and RuO₄), all four methods put the way from the gaseous precursor to the film too far uphill, by a mean 1.6 to 1.9 eV a molecule (47% to 57% of the mean size). Their spread doesn't show this error, and how it's shared among the steps is unknown."], "members": [{"member": "Co(0001)", "note": "Co(tmeda)Cl* has a pose 0.29 eV lower in rev-vdW-DF2 that counts as broken, though its Co–Cl distance is only 2.90 Å, so its energy depends on where a bond is taken to end.", "rev-vdW-DF2": 0.47, "r²SCAN+rVV10": 0.47, "optB88-vdW": 0.47, "RPBE": 0.48}, {"member": "CoAl(110)", "note": "Co(tmeda)Cl* has a moment, but r²SCAN+rVV10 would make the whole slab a magnet. So that method ran without spin, and its energy includes rev-vdW-DF2's change with spin, of -0.22 eV. CoCl* has a moment, but r²SCAN+rVV10 would make the whole slab a magnet. So that method ran without spin, and its energy includes rev-vdW-DF2's change with spin, of -0.49 eV. CoCl* had the program's warning on its electronic state: lower energy magnetic state.", "rev-vdW-DF2": 0.16, "optB88-vdW": 0.15, "RPBE": 0.12}, {"member": "CoSi(100)", "note": "CoCl* has a moment, but r²SCAN+rVV10 would make the whole slab a magnet. So that method ran without spin, and its energy includes rev-vdW-DF2's change with spin, of -0.07 eV.", "rev-vdW-DF2": 0.06, "r²SCAN+rVV10": 0.17, "optB88-vdW": 0.06, "RPBE": 0.03}, {"member": "CoSi₂(110)", "rev-vdW-DF2": -0.68, "r²SCAN+rVV10": -0.67, "optB88-vdW": -0.5, "RPBE": -0.58}, {"member": "CoSi₂(111)", "rev-vdW-DF2": -0.23, "r²SCAN+rVV10": -0.15, "optB88-vdW": -0.21, "RPBE": -0.23}]}, {"quantity": "the barrier, as the rise from the reactants to the highest of them, the top and the products, in eV", "methods_and_checks": ["Plane-wave PAW DFT. rev-vdW-DF2 made the structures and vibrations, from starts that learned potentials proposed, and r²SCAN+rVV10, optB88-vdW and RPBE are single points on those structures. optB88-vdW is close kin to rev-vdW-DF2, so their agreement shows little, and RPBE has no dispersion, so it binds large fragments too weakly. A star marks what is adsorbed. Each fragment is alone in its cell on a clean face, where a film that grows is crowded and rough. Energies are electronic, with no zero-point energy unless they say so. Against 15 barriers of small molecules on Ru, Rh, Ir and NiAl, derived from measurements (three are those of functionals that match molecular beams, one of them RPBE), the mean absolute error was 0.41 eV (46% of the mean size) in rev-vdW-DF2, 0.50 (55%) in r²SCAN+rVV10, 0.35 (39%) in optB88-vdW and 0.16 (18%) in RPBE. On average rev-vdW-DF2 put the 7 from the gas 0.56 eV (77%) too low, the 5 splittings on the surface 0.29 eV (31%) too low and the 3 recombinations 0.28 eV (22%) too high. In rev-vdW-DF2, 29 differences between them of over 0.2 eV (0.87 on average) were 58% off, and 86% had the right sign. So rev-vdW-DF2 missed our pass mark (0.2 eV and 25%, with differences under 50% off and 85% right in sign). RPBE met it. Trends between faces are barely tested. No measured case had a halogen, a precursor or a large ligand, or was on Mo or a silicide. In all 26 whole reactions that were checked against tabulated enthalpies (of metal halides, carbonyls and RuO₄), all four methods put the way from the gaseous precursor to the film too far uphill, by a mean 1.6 to 1.9 eV a molecule (47% to 57% of the mean size). Their spread doesn't show this error, and how it's shared among the steps is unknown."], "members": [{"member": "Co(0001)", "note": "On the lowest proposed path DFT found no saddle, and its products relaxed straight back to the reactants. The path may rise further, so the barrier is a lower bound for it. Co(tmeda)Cl* has a pose 0.29 eV lower in rev-vdW-DF2 that counts as broken, though its Co–Cl distance is only 2.90 Å, so its energy depends on where a bond is taken to end.", "rev-vdW-DF2": 1.01, "r²SCAN+rVV10": 1.05, "optB88-vdW": 0.99, "RPBE": 1.08}, {"member": "CoAl(110)", "note": "On the lowest proposed path DFT couldn't converge this step's saddle, so the barrier is only an estimate, which may be too high or too low. Co(tmeda)Cl* has a moment, but r²SCAN+rVV10 would make the whole slab a magnet. So that method ran without spin, and its energy includes rev-vdW-DF2's change with spin, of -0.22 eV. CoCl* has a moment, but r²SCAN+rVV10 would make the whole slab a magnet. So that method ran without spin, and its energy includes rev-vdW-DF2's change with spin, of -0.49 eV. CoCl* had the program's warning on its electronic state: lower energy magnetic state. The top has a moment, but r²SCAN+rVV10 would make the whole slab a magnet. So that method ran without spin, and its energy includes rev-vdW-DF2's change with spin, of -0.54 eV. ", "rev-vdW-DF2": 0.61, "optB88-vdW": 0.63, "RPBE": 0.55}, {"member": "CoSi(100)", "note": "CoCl* has a moment, but r²SCAN+rVV10 would make the whole slab a magnet. So that method ran without spin, and its energy includes rev-vdW-DF2's change with spin, of -0.07 eV. The top has a moment, but r²SCAN+rVV10 would make the whole slab a magnet. So that method ran without spin, and its energy includes rev-vdW-DF2's change with spin, of -0.00 eV.", "rev-vdW-DF2": 0.65, "r²SCAN+rVV10": 0.81, "optB88-vdW": 0.61, "RPBE": 0.28}, {"member": "CoSi₂(110)", "rev-vdW-DF2": 0.85, "r²SCAN+rVV10": 0.74, "optB88-vdW": 0.87, "RPBE": 0.87}, {"member": "CoSi₂(111)", "note": "On the lowest proposed path DFT couldn't converge this step's saddle, so the barrier is only an estimate, which may be too high or too low.", "rev-vdW-DF2": 0.24, "r²SCAN+rVV10": 0.37, "optB88-vdW": 0.22, "RPBE": 0.13}]}]}